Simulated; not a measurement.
{"formula": "LiYb2InGe2", "space_group": "Pnma", "property": "electric field gradients and quadrupole couplings", "method": {"name": "r²SCAN", "program": "dft", "known_error": "In our tests on 74 crystals, 83 quadrupole couplings of various elements lay typically 10% from the measured ones, and within 25% four times in five, though small ones can be far off."}, "notes": ["The gradients are for atoms at rest. Vzz is the tensor's principal value of largest size. A coupling is the size of eQVzz/h, for the isotope's tabulated quadrupole moment Q (Stone, IAEA, INDC(NDS)-0833, 2021). A site's number counts its element's sites in the structure's order.", "Spin–orbit coupling is left out, which can move the gradients at and beside Yb and In. In our tests it moved some heavy elements' by next to nothing, and Bi's in Bi₂Se₃ by over half.", "The remaining notes are on the crystal's structure and ground state.", "r²SCAN binds trivalent Yb too weakly, by about 0.6 eV for each Yb atom beyond its usual error, and divalent YbCl₂ by 0.4, in our tests against measurement. It also puts Yb's filled 4f levels too high, which narrows the gap of a compound of divalent Yb or closes it."], "caution": "Some of these results are doubtful; see the notes after them.", "values": {"sites": {"Li": {"Vzz_1e21_V_per_m2": 0.02}, "Yb1": {"Vzz_1e21_V_per_m2": null}, "Yb2": {"Vzz_1e21_V_per_m2": null}, "In": {"Vzz_1e21_V_per_m2": 0.54, "asymmetry": 0.58, "Vzz_axis": "at 52° to its shortest bond (to Ge)", "isotope": "115In", "quadrupole_coupling_size_MHz": 10.1, "highest_NQR_line_MHz": 1.64}, "Ge1": {"Vzz_1e21_V_per_m2": -10.6, "asymmetry": 0.1, "isotope": "73Ge", "quadrupole_coupling_size_MHz": 50.4, "highest_NQR_line_MHz": 8.39}, "Ge2": {"Vzz_1e21_V_per_m2": -13.0, "asymmetry": 0.76, "isotope": "73Ge", "quadrupole_coupling_size_MHz": 61.6, "highest_NQR_line_MHz": 9.77}}}, "structure": {"cell": {"a": 7.147, "b": 4.357, "c": 16.615}, "sites": [["Li", "4c", 0.008, 0.25, 0.0668], ["Yb", "4c", 0.0193, 0.25, 0.7808], ["Yb", "4c", 0.156, 0.25, 0.5629], ["In", "4c", 0.1509, 0.25, 0.3489], ["Ge", "4c", 0.2303, 0.25, 0.9386], ["Ge", "4c", 0.2656, 0.25, 0.1856]], "relaxed_in": "r²SCAN", "starting_structure": "a calculated one from the Materials Project"}, "ground_state": {"method": "r²SCAN", "program": "dft", "energy_above_hull_meV_per_atom": 0, "magnetic_order": "none"}, "notes_on_the_results": {"notes": ["In 10²¹ V/m², Vzz comes out as −7.31 (asymmetry 0.91) at Yb1 and +7.75 (asymmetry 0.21) at Yb2. That isn't given as a value, since the f shell may be partly filled, and this calculation can't be relied on for which of its orbitals are filled.", "By Löwdin's projections, In's p orbital along the axis of Vzz holds 0.65 electrons, and the two across it 0.67 each on average. These counts move charge from anions to cations, so they compare only between sites with like neighbours, and to about 0.03 electron. In our tests an imbalance of under 0.2 electron followed the gradient poorly.", "At Li, Ge1 and Ge2, a coarser mesh of k-points may change the gradient by up to a quarter, or by 0.04 × 10²¹ V/m² where it is small.", "At Li the asymmetry comes out as 0.63, and 7Li's coupling and highest NQR line as 0.02 and 0.011 MHz. Only Vzz is given as a value, and it shows only that the gradient is near zero, since in a metal so small a one may be mostly the k-mesh's noise.", "Where the asymmetry is near 1, Vzz's sign and axis say little.", "The remaining notes are on the crystal's structure and ground state.", "The ground state's bands, in r²SCAN, touch or overlap only slightly, and that functional can close a real gap.", "Spin–orbit coupling takes the ground state's density of states at the Fermi level from 0.16 to 1.61 per eV per atom. So large a change may come from a sharp peak, and is then unreliable."]}, "run_times": {"this_property": ["r²SCAN single point with electric field gradients, 2 runs (24 atoms): 66 s (160 k-points) and 76 s (378 k-points) on 16 vCPUs (Intel Xeon).", "r²SCAN single point (24 atoms, 160 k-points): 2.5 min on 16 vCPUs (Intel Xeon).", "Together these used 77 vCPU-minutes."]}}